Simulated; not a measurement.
{"stack_from_the_bottom_up": "Mo(110) | IrAl(110)", "subject": "The electrical resistance and the adhesion of a clean, sharp join of two conductors, as at the floor of a via in a chip's wiring.", "series": ["Sharp joins with Mo(110) (what changes is the other conductor, and with it the match of the lattices)", "Sharp joins with IrAl(110) (what changes is the other conductor, and with it the match of the lattices)"], "method": {"structure": "Plane-wave PAW r²SCAN in our DFT code, at 0 K, with a smooth cutoff centred on 570 eV and no spin–orbit coupling. The slab has 40 atoms and 27 Å², with vacuum beyond it and a dipole correction. Its crystals share one plane lattice, at which each bulk was relaxed along the normal. Each lead's outer planes keep that bulk's spacing, and the upper ones move as one block. The rest was relaxed with 30 k-points in the plane and 0.2 eV of Gaussian smearing, without spin.", "search": "The learned potentials PET-MAD-XS and PET-MAD proposed forms, in 360 relaxations and short anneals. Those varied each crystal's translation and twin, and the number of each lead's atoms at its face (by whole formula units), which come from or go to its bulk. 2 of 2 independent searches ended within 0.01 J/m² of PET-MAD's lowest. r²SCAN relaxed 1 form, and the lowest that kept both leads' crystals whole is given. The faces, their terminations and orientation, and the repeat were chosen, and not searched. The interfaces were kept sharp, so mixing and reaction weren't tried.", "resistance": "Landauer transmission at zero bias between two semi-infinite perfect crystals, from plane-wave PAW DFT in our DFT code, in r²SCAN, PBEsol, LAK (the meta-GGA of Lebeda, Aschebrock and Kümmel) and PBEsol+SOC (with spin–orbit coupling), all on one structure. The junction's potential comes from a slab of 80 atoms, with about 15 Å or more of each crystal, k-points that span 38 Å or more, a Gaussian smearing of 0.1 eV and no search for lower electronic states. Each crystal's potential comes from a bulk run of its own. The plane waves fade out smoothly around 570 eV in r²SCAN, 330 eV in PBEsol, 570 eV in LAK and 330 eV in PBEsol+SOC. The conductance per area, G, is averaged over the electrons' energies at 300 K, with the atoms at rest, and is summed over 1,068 inequivalent k-points in r²SCAN, which the program refined. With G₁ and G₂ the perfect crystals' ballistic conductances, the specific resistance is 1/G − (1/G₁ + 1/G₂)/2, a formula that takes the arriving electrons' directions to be randomised. 1 fΩ m² is 10⁻¹⁵ Ω m².", "adhesion": "The work of adhesion parts two materials. A bare lead is left with a perfect, pure face, for which any atoms come from or go to its bulk. Each half keeps the stack's plane lattice, and was shaken and relaxed by r²SCAN, with no search for reconstructions. The energies are single points with 62 k-points and 0.15 eV of smearing, extrapolated to none, each with a search for lower electronic states, which tries other magnetic orders in r²SCAN only. PBEsol and RPBE use r²SCAN's structures, scaled evenly to their own mean volume of the two leads."}, "checks_and_errors": {"resistance": "This method missed its lab check. On sharp joins of 27 pairs of elemental metals, the main method differed from the resistances measured in cold, mostly sputtered multilayers by a factor of 1.8 on average, with 16 too high, and several off by over threefold. A magnet counted by a quarter of the sum of its two spins' resistances. Without the 4 pairs that mix most in those samples the mean factor was 1.6. Where two pairs' measurements differ by over 75%, it ordered them rightly 83% of the time. Through a layer of h-BN it was many orders of magnitude under the one measurement, whose transferred sheet may not have been in clean contact. We found no usable measurement for a conducting liner, a residue or a compound's join. As a second code, SIESTA with TBtrans repeated 88 of our smaller junctions in PBEsol, on the same structures and by the same formula. Of those, 53 had a liner or residue, and 81 were drawn at random. It gave no result on 2 more. It hadn't finished 2 more. Our DFT code's whole resistance differed from SIESTA's by a median 1.9%, and by at most 17%.", "adhesion": "Works of adhesion missed our lab check, on 12 similar pairs, nearly all with Cu. Clean cells at 0 K differed from the measurements, most of which were made hot, by 99% of their size on average (10 too high).", "our_tests_of_these_stacks": "In 12 stacks, longer leads with refined k-points moved the resistance by under 4%, but by 9% through graphene. In eight, denser k-points moved the work by under 1%. Relaxing 4 Å more of each lead moved the work by up to 3%, and the resistance by up to 4% in six joins and by 5, 9 and 21% through three crystalline films. In 12 joins drawn at random, a search of twice the effort from another seed found a form over 0.01 J/m² lower once, by 0.02 J/m². Another orientation can change both values far more. ", "limits": "A real join is often rough, mixed or contaminated. A small repeat has no widely spaced misfit dislocations, and fixes the crystals' orientation and strain."}, "layers_in_r²SCAN": {"lower Mo": {"crystal": "bcc", "surface_cells": 4, "principal_strains_in_the_plane_percent": [-2.5, -2.5], "strain_along_the_normal_percent": 2.2}, "upper IrAl": {"crystal": "CsCl type", "surface_cells": 2, "principal_strains_in_the_plane_percent": [2.6, 2.6], "strain_along_the_normal_percent": -2.1, "least_angle_between_its_closest_rows_and_those_of_the_crystal_below_deg": 0}, "atoms_added_to_the_lower_and_the_upper_lead's_perfect_face": [0, 0]}, "resistance": {"by_method": {"r²SCAN": {"specific_resistance_fOhm_m2": 7.99, "conductance_per_fOhm_m2": 0.09941, "perfect_crystal's_ballistic_conductance_per_fOhm_m2": {"lower Mo": 1.23, "upper IrAl": 0.3}, "percent_of_channels_reflected": {"lower Mo": 91.9, "upper IrAl": 66.9}, "percent_that_must_reflect_for_want_of_a_channel_at_the_same_wavevector_of_this_cell": {"lower Mo": 77.0, "upper IrAl": 7.0}, "program's_estimate_of_the_k_sum's_error_in_the_conductance_percent": 0.8}, "PBEsol": {"specific_resistance_fOhm_m2": 6.91, "conductance_per_fOhm_m2": 0.1132, "perfect_crystal's_ballistic_conductance_per_fOhm_m2": {"lower Mo": 1.26, "upper IrAl": 0.326}, "percent_of_channels_reflected": {"lower Mo": 91.0, "upper IrAl": 65.3}, "percent_that_must_reflect_for_want_of_a_channel_at_the_same_wavevector_of_this_cell": {"lower Mo": 75.0, "upper IrAl": 3.0}, "change_in_the_resistance_on_every_other_k_point_percent": -1.4}, "LAK": {"specific_resistance_fOhm_m2": 9.79, "conductance_per_fOhm_m2": 0.08298, "perfect_crystal's_ballistic_conductance_per_fOhm_m2": {"lower Mo": 1.19, "upper IrAl": 0.272}, "percent_of_channels_reflected": {"lower Mo": 93.0, "upper IrAl": 69.5}, "percent_that_must_reflect_for_want_of_a_channel_at_the_same_wavevector_of_this_cell": {"lower Mo": 78.0, "upper IrAl": 5.0}, "program's_estimate_of_the_k_sum's_error_in_the_conductance_percent": 0.8}, "PBEsol+SOC": {"specific_resistance_fOhm_m2": 7.07, "conductance_per_fOhm_m2": 0.1097, "perfect_crystal's_ballistic_conductance_per_fOhm_m2": {"lower Mo": 1.25, "upper IrAl": 0.303}, "percent_of_channels_reflected": {"lower Mo": 91.2, "upper IrAl": 63.8}, "percent_that_must_reflect_for_want_of_a_channel_at_the_same_wavevector_of_this_cell": {"lower Mo": 77.0, "upper IrAl": 5.0}, "change_in_the_resistance_on_every_other_k_point_percent": 1.2}}, "range_across_methods_as_percent_of_their_mean": 36.4, "what_it_adds_to_a_via_of_10_by_10_nm_in_r²SCAN_ohm": 79.9, "specific_resistance_if_the_join_scattered_every_electron_at_random_from_r²SCAN's_leads_fOhm_m2": 2.07}, "adhesion": {"lower Mo | upper IrAl": {"work_of_adhesion_J_m2": {"r²SCAN": 4.88, "PBEsol": 5.03, "RPBE": 4.14}, "work_functions_of_the_parted_faces_in_r²SCAN_eV": {"lower half": 4.72, "upper half": 5.13}}}, "with_copper_for_comparison": {"Cu(111) | Mo(110)": {"specific_resistance_fOhm_m2": {"r²SCAN": 1.46, "PBEsol": 1.39, "LAK": 1.53}, "work_of_adhesion_J_m2": {"r²SCAN": 3.58, "PBEsol": 3.82, "RPBE": 2.85}}, "Cu(111) | IrAl(110)": {"specific_resistance_fOhm_m2": {"r²SCAN": 5.2, "PBEsol": 4.75, "LAK": 6.27, "PBEsol+SOC": 5.09}, "work_of_adhesion_J_m2": {"r²SCAN": 3.13, "PBEsol": 3.31, "RPBE": 2.43}}}, "bonds_and_charges_in_r²SCAN": {"lower Mo | upper IrAl": {"spacing_of_the_two_first_layers_A": 2.25, "their_ranges_of_heights_A": [0.0, 0.0], "pairs_of_the_two_materials": {"Mo-Al": {"shortest_A": 2.73, "within_3.19_A": {"per_nm2": 30.0, "mean_A": 2.93}}, "Mo-Ir": {"shortest_A": 2.73, "within_3.43_A": {"per_nm2": 30.0, "mean_A": 2.93}}}, "atoms_at_the_interface": {"lower Mo": {"Mo": {"atoms": 4}}, "upper IrAl": {"Ir": {"atoms": 2}, "Al": {"atoms": 2}}}}, "the leads' deeper relaxed planes": {"lower Mo": {"Mo": {"atoms": 8}}, "upper IrAl": {"Ir": {"atoms": 4}, "Al": {"atoms": 4}}}}, "structure": {"about": "The relaxed slab. Its first 8 atoms and its next 8 are perfect crystal, which the lower and the upper lead continue.", "cell_A": [[5.3212, 0.0, 0.0], [-1.7737, 5.0169, 0.0], [0.0, 0.0, 33.0]], "atoms_A": [["Mo", 0.0, 0.0, 8.778], ["Mo", -0.887, 2.508, 8.778], ["Mo", 2.661, 0.0, 8.778], ["Mo", 1.774, 2.508, 8.778], ["Mo", 0.887, 1.254, 6.5], ["Mo", 0.0, 3.763, 6.5], ["Mo", 3.547, 1.254, 6.5], ["Mo", 2.661, 3.763, 6.5], ["Ir", 2.66, 3.763, 24.08], ["Ir", 0.887, 1.254, 24.08], ["Al", 3.547, 1.254, 24.08], ["Al", 0.0, 3.763, 24.08], ["Ir", -0.887, 2.509, 26.153], ["Ir", 2.66, 0.0, 26.153], ["Al", 0.0, 0.0, 26.153], ["Al", 1.774, 2.509, 26.153], ["Mo", 0.887, 1.254, 15.596], ["Mo", 0.0, 3.763, 15.593], ["Mo", 3.547, 1.254, 15.593], ["Mo", 2.66, 3.763, 15.596], ["Mo", 1.774, 2.508, 13.352], ["Mo", 2.661, 0.0, 13.3], ["Mo", -0.887, 2.508, 13.3], ["Mo", 0.0, 0.0, 13.352], ["Mo", 2.661, 3.763, 11.04], ["Mo", 3.547, 1.254, 11.071], ["Mo", 0.0, 3.763, 11.071], ["Mo", 0.887, 1.254, 11.04], ["Ir", -0.887, 2.509, 17.845], ["Ir", 2.66, 0.0, 17.845], ["Al", 0.0, 0.0, 17.848], ["Al", 1.773, 2.509, 17.848], ["Ir", 0.887, 1.254, 19.948], ["Ir", 2.66, 3.763, 19.948], ["Al", 0.0, 3.763, 19.928], ["Al", 3.547, 1.254, 19.928], ["Ir", 2.66, 0.0, 22.003], ["Ir", -0.887, 2.509, 22.003], ["Al", 1.774, 2.509, 22.027], ["Al", 0.0, 0.0, 22.027]]}, "run_times": ["r²SCAN relaxation of a bulk crystal, in our DFT code (1 atoms): 5 s on 8 vCPUs (AMD EPYC).", "r²SCAN relaxation of a bulk crystal, in our DFT code (2 atoms): 9 s on 16 vCPUs (AMD EPYC).", "r²SCAN relaxation of the bulk crystals on their common plane lattice, in our DFT code (2 atoms): 41 s on 16 vCPUs (AMD EPYC).", "search for the stack's forms with the learned potentials PET-MAD-XS and PET-MAD, 2 runs (40 atoms): 96 to 131 s each on 16 vCPUs (Intel Xeon).", "r²SCAN relaxation of the stack, in our DFT code (40 atoms): 159 s on 16 vCPUs (AMD EPYC).", "r²SCAN single point, in our DFT code, 3 runs (20 to 40 atoms): 162 to 596 s each on 16 vCPUs (AMD EPYC).", "r²SCAN relaxation of one of the parted halves, in our DFT code, 2 runs (20 atoms): 26 to 28 s each on 16 vCPUs (AMD EPYC).", "PBEsol relaxation of a bulk crystal, in our DFT code (1 atoms): 7 s on 8 vCPUs (AMD EPYC).", "PBEsol relaxation of a bulk crystal, in our DFT code (2 atoms): 21 s on 16 vCPUs (Intel Xeon).", "PBEsol single point, in our DFT code, 2 runs (20 atoms): 65 to 87 s each on 16 vCPUs (AMD EPYC).", "RPBE relaxation of a bulk crystal, in our DFT code (1 atoms): 7 s on 8 vCPUs (AMD EPYC).", "RPBE relaxation of a bulk crystal, in our DFT code (2 atoms): 15 s on 16 vCPUs (AMD EPYC).", "RPBE single point, in our DFT code, 2 runs (20 atoms): 97 to 149 s each on 16 vCPUs (AMD EPYC).", "PBEsol single point, in our DFT code (40 atoms): 15 s on one H200.", "RPBE single point, in our DFT code (40 atoms): 16 s on one H200.", "r²SCAN transmission in our DFT code, 2 runs (80 atoms): 35 to 138 s each on one H200.", "PBEsol transmission in our DFT code (80 atoms): 20 s on one H200.", "LAK transmission in our DFT code, 2 runs (80 atoms): 33 to 165 s each on one H200.", "PBEsol+SOC transmission in our DFT code (80 atoms): 63 s on one H200."]}